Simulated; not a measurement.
{"formula": "CuMoO4", "space_group": "P-1", "property": "refractive index and optical absorption", "method": {"name": "r²SCAN by independent particles, moved to HSE06's gap, without excitons, local fields, phonons or spin–orbit coupling", "program": "dft", "known_error": "We have no test on magnets, and in our tests on 54 other crystals with direct gaps over 1.2 eV, it missed the refractive index measured below the gap by 3% on average."}, "notes": ["The onsets share the error of HSE06's gap. In our tests on nine magnetic oxides of copper, HSE06's gap was always wider than the measured one, by 1.4 eV on average.", "The remaining notes are on the crystal's structure and ground state.", "A crystal with this formula and space group has been made, but this one began from another, predicted structure, and needn't have the same arrangement of atoms.", "r²SCAN can choose the wrong magnetic order, or give one to a crystal that really has none."], "caution": "Some of these results are doubtful; see the notes after them.", "values": {"refractive_index_at_long_wavelengths": 2.28, "electronic_permittivity": 5.2, "refractive_index_at_589_nm": 2.38, "refractive_index_at_589_nm_by_polarisation": {"at 34° from a": 2.17, "at 42° from c": 2.36, "at 25° from b": 2.6}, "birefringence_at_long_wavelengths": 0.351, "birefringence_at_589_nm": 0.432, "abbe_number": 16, "onset_of_direct_absorption_at_1_per_μm_eV": 3.55, "onset_above_band_gap_eV": 0.12, "onset_of_direct_absorption_at_10_per_μm_eV": 3.61, "direct_absorption_at_589_nm_per_μm": 0, "efficiency_of_an_ideal_solar_cell_0.5_μm_thick_by_direct_absorption_percent": 1.0}, "structure": {"cell": {"a": 5.183, "b": 5.304, "c": 5.775, "alpha": 113.23, "beta": 92.8, "gamma": 96.07}, "sites": [["Cu", "2i", 0.2389, 0.0418, 0.1485], ["Mo", "2i", 0.2418, 0.4452, 0.7951], ["O", "2i", 0.0743, 0.7356, 0.2177], ["O", "2i", 0.159, 0.7697, 0.7995], ["O", "2i", 0.3414, 0.263, 0.4998], ["O", "2i", 0.4005, 0.306, 0.0285]], "relaxed_in": "r²SCAN", "starting_structure": "a calculated one from the Open Quantum Materials Database"}, "ground_state": {"method": "r²SCAN", "program": "dft", "energy_above_hull_meV_per_atom": 28, "magnetic_order": "antiferromagnetic"}, "notes_on_the_results": {"notes": ["Every transition is moved up by 2.09 eV, which makes the least direct gap 3.54 eV, as in HSE06. The band gap in HSE06 is 3.43 eV, and without phonons nothing is absorbed between the two.", "The transition across r²SCAN's least direct gap is weak: its Kane energy 2|p|²/m is 0.02 eV, as a mean over polarisations. No transition at that point up to 3.0 eV higher has a mean Kane energy of 1 eV. But absorption is strong just above that gap, so the transition across the least direct gap doesn't describe the edge.", "The polarisations' onsets lie close together: their spread, from where one reaches 1 per μm to where all do, is 0.05 eV.", "Up to 11 eV, the mean ε₂, smoothed, has peaks of 4.5 at 3.8 eV and 6.8 at 6.5 eV.", "The shift exceeds the gap that it corrects, so the strength of the absorption near the edge is uncertain. Where that absorption is strong, the index is uncertain too, even at long wavelengths. In a magnet one shift for all transitions is crude, and those within an ion's own shell, which colour many such crystals, are missing.", "The remaining notes are on the crystal's structure and ground state.", "The crystal lies 28 meV per atom above another structure of this formula, a measured one (COD 1535336) in space group P-1 too but with its atoms arranged differently.", "Without a U, the gap in r²SCAN of a compound with moments on an open d shell can be several times too narrow."]}, "run_times": {"this_property": ["HSE06 single point with band energies (24 atoms, 32 k-points, bands at 10 k-points, spin-polarised): 92 s on 16 vCPUs (AMD EPYC).", "r²SCAN single point with independent-particle optics, 2 runs (24 atoms, 144 k-points, spin-polarised): 74 s (1 k-point for the optics, 51 empty bands) and 20 min (86 empty bands) on 16 vCPUs (AMD EPYC).", "Together these used 6.0 vCPU-hours."]}}